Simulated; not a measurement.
{"formula": "Sr2Si5N8", "space_group": "Pmn2_1", "property": "Seebeck coefficient against doping and temperature", "of": {"carriers": "electrons"}, "method": {"name": "Boltzmann equation at a constant relaxation time, on HSE06's bands with spin–orbit coupling, as our own script fitted them to its levels and r²SCAN's", "program": "The DFT code and BoltzTraP2 26.3.1"}, "notes": ["BoltzTraP2 interpolated the bands from 316 k-points that symmetry leaves distinct, and misses further points near the edges by about 1 meV.", "Each mass is that of one parabolic band with as many electrons and the same conductivity or Seebeck coefficient.", "The values without an axis are for grains of all orientations side by side.", "While one sign of carrier conducts, the coefficient depends on how the relaxation time changes with energy, and not on its length. The second set of values has scattering in proportion to the density of states, which in doped crystals missed measurements by more, nearly always falling short, and sometimes had the wrong sign.", "The highest power factor is sought among the dopings of 10¹⁷ to 10²¹ per cm³ that give the coefficient the carriers' own sign, and leave the Fermi level within 0.5 eV of the gap.", "Doping only moves the Fermi level in the static crystal's bands, which is crude at 10²¹ per cm³. Phonon drag and polarons are left out, and whether the crystal can be so doped or so heated isn't calculated.", "The remaining notes are on the crystal's structure and ground state.", "The gap in r²SCAN is typically 20 to 30% too narrow, by our tests."], "caution": "Some of these results are doubtful; see the notes after them.", "structure": {"cell": {"a": 5.707, "b": 6.834, "c": 9.331}, "sites": [["Sr", "2a", 0, 0.117, 0], ["Sr", "2a", 0, 0.1285, 0.3682], ["Si", "2a", 0, 0.5801, 0.9071], ["Si", "2a", 0, 0.5982, 0.4663], ["Si", "2a", 0, 0.9453, 0.6907], ["Si", "4b", 0.2482, 0.6672, 0.1854], ["N", "2a", 0, 0.414, 0.5951], ["N", "2a", 0, 0.5746, 0.0965], ["N", "2a", 0, 0.8093, 0.8462], ["N", "2a", 0, 0.8255, 0.5299], ["N", "4b", 0.2473, 0.0872, 0.6964], ["N", "4b", 0.2494, 0.5559, 0.3573]], "relaxed_in": "r²SCAN", "starting_structure": "a calculated one from the Materials Project"}, "values": {"net_doping_per_cm3": [1e+18, 1e+19, 1e+20, 1e+21], "seebeck_coefficient_microvolt_per_K": {"300 K": [-498, -313, -173, -69], "600 K": [-660, -463, -276, -118], "900 K": [-724, -526, -331, -151]}, "seebeck_coefficient_with_scattering_by_density_of_states_microvolt_per_K": {"300 K": [-335, -145, -23, -38], "600 K": [-496, -301, -128, -57], "900 K": [-591, -394, -208, -80]}, "seebeck_coefficient_by_axis_microvolt_per_K": {"a": {"300 K": [-488, -304, -171, -69], "600 K": [-658, -461, -276, -119], "900 K": [-725, -528, -333, -154]}, "b": {"300 K": [-447, -263, -128, -44], "600 K": [-604, -407, -225, -102], "900 K": [-688, -491, -299, -144]}, "c": {"300 K": [-530, -342, -187, -73], "600 K": [-675, -477, -287, -120], "900 K": [-730, -532, -336, -150]}}, "conductivity_over_relaxation_time_1e18_per_ohm_m_s": {"300 K": [0.044, 0.41, 3.2, 22], "600 K": [0.027, 0.27, 2.6, 21], "900 K": [0.022, 0.22, 2.1, 18]}, "conductivity_over_relaxation_time_by_axis_1e18_per_ohm_m_s": {"a": {"300 K": [0.046, 0.43, 3.2, 22], "600 K": [0.028, 0.27, 2.6, 21], "900 K": [0.022, 0.22, 2.2, 18]}, "b": {"300 K": [0.027, 0.24, 1.5, 5.0], "600 K": [0.011, 0.11, 0.92, 5.0], "900 K": [0.007, 0.069, 0.65, 4.6]}, "c": {"300 K": [0.058, 0.56, 4.9, 39], "600 K": [0.044, 0.43, 4.2, 36], "900 K": [0.037, 0.37, 3.6, 32]}}, "fermi_level_above_the_conduction_band_bottom_eV": {"300 K": [-0.07, -0.01, 0.06, 0.19], "600 K": [-0.24, -0.12, 0.01, 0.17], "900 K": [-0.44, -0.26, -0.08, 0.14]}, "conductivity_mass_in_electron_masses": {"300 K": [0.64, 0.68, 0.89, 1.3], "600 K": [1.0, 1.0, 1.1, 1.4], "900 K": [1.3, 1.3, 1.3, 1.5]}, "seebeck_mass_in_electron_masses": {"300 K": [1.0, 1.1, 1.6, 2.4], "600 K": [1.8, 1.8, 1.9, 2.2], "900 K": [2.0, 2.0, 2.0, 2.0]}, "highest_power_factor_over_relaxation_time_1e10_W_per_m_K2_s": {"300 K": 11, "600 K": 30, "900 K": 42}, "doping_at_that_power_factor_per_cm3": {"300 K": 5e+20, "600 K": 7e+20, "900 K": 8e+20}, "seebeck_coefficient_at_that_power_factor_microvolt_per_K": {"300 K": -100, "600 K": -145, "900 K": -171}, "gap_of_these_bands_eV": 4.46}, "ground_state": {"method": "r²SCAN", "program": "dft", "energy_above_hull_meV_per_atom": 0, "magnetic_order": "none"}, "notes_on_the_results": {"notes": ["The bands are r²SCAN's, corrected by a fit to HSE06's own levels at 48 k-points. Near the edges the fit misses a point that is left out of it by about 19 meV, on average.", "The bands have a gap of 4.46 eV, against a gap of 3.73 eV in r²SCAN with spin–orbit coupling.", "Within 0.3 eV of their bottom, the conduction bands have minima at Γ (one valley), at the zone-boundary point k = (0, 0.5, 0) (one valley, 0.04 eV higher) and at a point near k = (0, 0.2, 0) (2 valleys, 0.19 eV higher). Here k is in the reciprocal axes of the conventional cell. Near the conduction band's bottom the fit misses one of HSE06's own levels by 38 meV, so a valley there may be only the fit's, and the electrons' masses and coefficients may be well off. Valleys with a barrier of under 15 meV between them count as one."], "on_the_method": {"known_error": "In our only tests with gaps over 1 eV in r²SCAN, on three oxides and TiCoSb, whose gaps reach 2.2 eV, it fell short of all 14 measured coefficients, typically by a third."}}, "run_times": {"this_property": ["r²SCAN+SOC single point with band energies, 8 runs (30 atoms, 36 k-points): from 31 s (bands at 6 k-points) to 2.0 min (bands at 74 k-points) on 16 vCPUs (AMD EPYC), summing to 10 min.", "Gaussian-process model of a hybrid's correction to the bands, 4 runs: 2 to 7 s each on 4 vCPUs (AMD EPYC), summing to 16 s.", "HSE06+SOC single point with band energies, 4 runs (30 atoms, 12 k-points, light settings): from 3.3 min (bands at 9 k-points) to 4.4 min (bands at 12 k-points) on 32 vCPUs (AMD EPYC), summing to 16 min.", "BoltzTraP2, band interpolation and Boltzmann transport (30 atoms, 26 bands, 316 irreducible k-points): 14 s on 4 vCPUs (AMD EPYC).", "BoltzTraP2, band interpolation and search for valleys (30 atoms, 26 bands, 316 irreducible k-points): 10 s on 4 vCPUs (AMD EPYC).", "Together these used 11 vCPU-hours."]}}